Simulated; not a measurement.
{"formula": "Ni2PtCu2Zn2", "space_group": "C2/m", "property": "electric field gradients and quadrupole couplings", "method": {"name": "r²SCAN", "program": "our DFT code", "known_error": "These runs use's own PAW data, which differ from the ground state's."}, "notes": ["The gradients are for atoms at rest. Vzz is the tensor's principal value of largest size. A coupling is the size of eQVzz/h, for the isotope's tabulated quadrupole moment Q (Stone, IAEA, INDC(NDS)-0833, 2021).", "Spin–orbit coupling is left out, which can move the gradients at and beside Pt. In our tests it moved some heavy elements' by next to nothing, and Bi's in Bi₂Se₃ by over half.", "We haven't compared a gradient at Pt with measurement, so the known error doesn't cover it."], "caution": "Some of these results are doubtful; see the notes after them.", "structure": {"cell": {"a": 8.087, "b": 3.697, "c": 5.787, "beta": 98.29}, "sites": [["Ni", "4i", 0.2827, 0, 0.8482], ["Pt", "2a", 0, 0, 0], ["Cu", "4i", 0.1448, 0, 0.4326], ["Zn", "4i", 0.4222, 0, 0.2796]], "relaxed_in": "r²SCAN", "starting_structure": "a calculated one from the Alexandria database"}, "values": {"sites": {"Ni": {"Vzz_1e21_V_per_m2": 1.39, "asymmetry": 0.63, "isotope": "61Ni", "quadrupole_coupling_size_MHz": 5.43, "highest_NQR_line_MHz": 2.89}, "Pt": {"Vzz_1e21_V_per_m2": -8.75, "asymmetry": 0.02, "Vzz_axis": "at 49° to its shortest bond (to Ni)"}, "Cu": {"Vzz_1e21_V_per_m2": -2.45, "asymmetry": 0.35, "isotope": "63Cu", "quadrupole_coupling_size_MHz": 13.1, "highest_NQR_line_MHz": 6.66}, "Zn": {"Vzz_1e21_V_per_m2": 2.7, "asymmetry": 0.46, "isotope": "67Zn", "quadrupole_coupling_size_MHz": 7.97, "highest_NQR_line_MHz": 2.3}}}, "ground_state": {"method": "r²SCAN", "program": "our DFT code", "energy_above_hull_meV_per_atom": 88, "magnetic_order": "none"}, "notes_on_the_results": {"notes": ["By Löwdin's projections in our DFT code, Pt's d orbitals hold 9.24 electrons, and dxy + dx²−y² − (dxz + dyz)/2 − dz² is −0.03, with z along the axis of Vzz. These counts move charge from anions to cations, so they compare only between sites with like neighbours, and to about 0.03 electron. A positive imbalance makes Vzz more positive, but uneven p orbitals, which aren't counted, often outweigh it.", "The gradient at Pt is what is left of large parts that cancel.", "The gradient at Ni is less sure than the known error says. In our repeats of gradients over 0.3 × 10²¹ V/m² that passed our other checks, our DFT code's and VASP's sizes differed by over a quarter at 17 of 48 sites of Ni, against 4% of the sites of most other elements.", "At Ni, Cu and Zn, a coarser mesh of k-points may change the gradient by up to a quarter, or by 0.04 × 10²¹ V/m² where it is small."]}, "run_times": {"this_property": ["Our DFT code, r²SCAN single point with electric field gradients (7 atoms, 4,732 k-points): 38 s on 16 vCPUs (Intel Xeon).", "Our DFT code, r²SCAN single point with electric field gradients on a coarser k-mesh as a check (7 atoms, 2,304 k-points): 87 s on 4 vCPUs (Intel Xeon).", "Our DFT code, r²SCAN single point (7 atoms, 980 k-points): 53 s on 4 vCPUs (AMD EPYC).", "Together these used 19 vCPU-minutes."]}}